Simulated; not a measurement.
{"series": "Ag through monolayer h-BN with a single B vacancy, under biaxial tension", "what_changes": "the strain", "about": "These values are gathered from the members' own records, and the series may have further members that aren't given here. A pair of members is compared in the methods that have both. The methods disagree on it if two put it in opposite orders, each by more than any stated margin, and it's otherwise too close to tell if one is within that margin. Signs are counted likewise. A percentage is null where the mean size is within the margin. Agreement between methods doesn't show that they're right.", "quantities": [{"quantity": "the barrier for one neutral atom to pass through, from where it lands on the upper face (0 where it falls into the opening; a low one can hide a deep trap, as it leaves out the energy to get away), in eV", "methods_and_checks": ["Plane-wave PAW DFT in our DFT code, on a neutral, free-standing sheet. r²SCAN+rVV10 (in TaS₂ and NbS₂, rev-vdW-DF2) relaxed the minima and paths, which the learned potential PET-MAD-S 1.6 proposed, and the other functionals are single points at its structures. The barriers are unchecked, as we found no measured one for a metal's passage through a known opening. Against related measurements, mostly on supported sheets or bulk crystals, r²SCAN+rVV10 missed two of our marks. Taking a top under the free atom's energy plus 0.3 eV as passable, it gave 4 of 5 reported outcomes (3 of them inferred with DFT's help), but not the only one that was blocked, Au at bilayer silica. For K on graphene it gave a binding 46% (0.46 eV) stronger, and a height just over 7% lower, than those on graphite, against marks of 25% and 7%. It met our marks on 6 bond lengths in graphene's holes (1.2% off on average; 4 are EXAFS fits of N-doped carbon powders) and on adatoms' sites and magnetism (5 of 6 right, but not Co's site). The search can miss a lower path or minimum. A second one, with other random starts and twice the effort, moved 5 of 58 random cases' barriers by over 0.1 eV: one down by 0.4 eV (53%), and four up by 8 to 14%. Another learned potential led DFT to a barrier over 0.1 eV lower in 2 of 27 (by 4 to 5%), and to such a deeper minimum in 1 of 28 (by 7% of its binding). Cells about twice as large moved 10 barriers by 0.05 eV on average (1.5% of their mean, but 45% of the smallest), and their binding energies by up to 7%, though the cases that depend most on the k-mesh weren't among them. In 4 cases VASP, on the same structures, differed by up to 0.02 eV in the barrier (at most 8%) and up to 0.13 eV in the binding energy (29% of that one)."], "members": [{"member": "0%", "note": "In r²SCAN+rVV10 the cell's moment is 2 μB at the upper landing and 0 at the top, so the barrier assumes that the spin changes freely on the way. In r²SCAN+rVV10 the opening holds the atom 3.5 eV more tightly than the perfect sheet does, so getting away costs more than passing.", "r²SCAN+rVV10": 1.3, "HSE06+rVV10": 1.39, "rev-vdW-DF2": 1.17, "RPBE": 1.29}, {"member": "2%", "note": "In r²SCAN+rVV10 the cell's moment is 2 μB at the upper landing and 0 at the top, so the barrier assumes that the spin changes freely on the way. In r²SCAN+rVV10 the opening holds the atom 3.5 eV more tightly than the perfect sheet does, so getting away costs more than passing.", "r²SCAN+rVV10": 1.21, "HSE06+rVV10": 1.3, "rev-vdW-DF2": 1.06, "RPBE": 1.18}, {"member": "4%", "note": "In r²SCAN+rVV10 the opening holds the atom 3.7 eV more tightly than the perfect sheet does, so getting away costs more than passing.", "r²SCAN+rVV10": 1.2, "HSE06+rVV10": 1.17, "rev-vdW-DF2": 1.25, "RPBE": 1.49}, {"member": "6%", "note": "In r²SCAN+rVV10 the opening holds the atom 3.9 eV more tightly than the perfect sheet does, so getting away costs more than passing.", "r²SCAN+rVV10": 0.64, "HSE06+rVV10": 0.62, "rev-vdW-DF2": 0.68, "RPBE": 0.85}], "agreement": {"margin": 0.1, "all methods": {"on_each_member's_sign": {"agree": 4, "disagree": 0}, "on_each_pair's_order": {"agree": 3, "disagree": 2, "too_close_to_tell": 1}}, "HSE06+rVV10 against r²SCAN+rVV10": {"on_each_member's_sign": {"agree": 4, "disagree": 0}, "on_each_pair's_order": {"agree": 3, "disagree": 0, "too_close_to_tell": 3}, "mean_difference": 0.0325, "mean_absolute_difference_as_percent_of_the_mean_size": 5.3, "mean_absolute_difference_in_changes_between_members_as_percent_of_their_mean_size": 23.6}, "rev-vdW-DF2 against r²SCAN+rVV10": {"on_each_member's_sign": {"agree": 4, "disagree": 0}, "on_each_pair's_order": {"agree": 3, "disagree": 0, "too_close_to_tell": 3}, "mean_difference": -0.0475, "mean_absolute_difference_as_percent_of_the_mean_size": 8.5, "mean_absolute_difference_in_changes_between_members_as_percent_of_their_mean_size": 38.7}, "RPBE against r²SCAN+rVV10": {"on_each_member's_sign": {"agree": 4, "disagree": 0}, "on_each_pair's_order": {"agree": 3, "disagree": 0, "too_close_to_tell": 3}, "mean_difference": 0.115, "mean_absolute_difference_as_percent_of_the_mean_size": 12.4, "mean_absolute_difference_in_changes_between_members_as_percent_of_their_mean_size": 59.3}}}, {"quantity": "the atom's binding energy in the deepest minimum that was found at the opening with the sheet's atoms in their places, from the free atom (positive where it binds), in eV", "methods_and_checks": ["Plane-wave PAW DFT in our DFT code, on a neutral, free-standing sheet. r²SCAN+rVV10 (in TaS₂ and NbS₂, rev-vdW-DF2) relaxed the minima and paths, which the learned potential PET-MAD-S 1.6 proposed, and the other functionals are single points at its structures. The barriers are unchecked, as we found no measured one for a metal's passage through a known opening. Against related measurements, mostly on supported sheets or bulk crystals, r²SCAN+rVV10 missed two of our marks. Taking a top under the free atom's energy plus 0.3 eV as passable, it gave 4 of 5 reported outcomes (3 of them inferred with DFT's help), but not the only one that was blocked, Au at bilayer silica. For K on graphene it gave a binding 46% (0.46 eV) stronger, and a height just over 7% lower, than those on graphite, against marks of 25% and 7%. It met our marks on 6 bond lengths in graphene's holes (1.2% off on average; 4 are EXAFS fits of N-doped carbon powders) and on adatoms' sites and magnetism (5 of 6 right, but not Co's site). The search can miss a lower path or minimum. A second one, with other random starts and twice the effort, moved 5 of 58 random cases' barriers by over 0.1 eV: one down by 0.4 eV (53%), and four up by 8 to 14%. Another learned potential led DFT to a barrier over 0.1 eV lower in 2 of 27 (by 4 to 5%), and to such a deeper minimum in 1 of 28 (by 7% of its binding). Cells about twice as large moved 10 barriers by 0.05 eV on average (1.5% of their mean, but 45% of the smallest), and their binding energies by up to 7%, though the cases that depend most on the k-mesh weren't among them. In 4 cases VASP, on the same structures, differed by up to 0.02 eV in the barrier (at most 8%) and up to 0.13 eV in the binding energy (29% of that one)."], "members": [{"member": "0%", "r²SCAN+rVV10": 3.8, "HSE06+rVV10": 3.63, "rev-vdW-DF2": 3.71, "RPBE": 3.0}, {"member": "2%", "r²SCAN+rVV10": 3.84, "HSE06+rVV10": 3.66, "rev-vdW-DF2": 3.77, "RPBE": 2.89}, {"member": "4%", "r²SCAN+rVV10": 4.01, "HSE06+rVV10": 3.79, "rev-vdW-DF2": 3.98, "RPBE": 3.04}, {"member": "6%", "r²SCAN+rVV10": 4.19, "HSE06+rVV10": 3.94, "rev-vdW-DF2": 4.18, "RPBE": 3.21}], "agreement": {"margin": 0.1, "all methods": {"on_each_member's_sign": {"agree": 4, "disagree": 0}, "on_each_pair's_order": {"agree": 4, "disagree": 0, "too_close_to_tell": 2}}, "HSE06+rVV10 against r²SCAN+rVV10": {"on_each_member's_sign": {"agree": 4, "disagree": 0}, "on_each_pair's_order": {"agree": 5, "disagree": 0, "too_close_to_tell": 1}, "mean_difference": -0.205, "mean_absolute_difference_as_percent_of_the_mean_size": 5.2, "mean_absolute_difference_in_changes_between_members_as_percent_of_their_mean_size": 20.9}, "rev-vdW-DF2 against r²SCAN+rVV10": {"on_each_member's_sign": {"agree": 4, "disagree": 0}, "on_each_pair's_order": {"agree": 5, "disagree": 0, "too_close_to_tell": 1}, "mean_difference": -0.05, "mean_absolute_difference_as_percent_of_the_mean_size": 1.3, "mean_absolute_difference_in_changes_between_members_as_percent_of_their_mean_size": 20.9}, "RPBE against r²SCAN+rVV10": {"on_each_member's_sign": {"agree": 4, "disagree": 0}, "on_each_pair's_order": {"agree": 4, "disagree": 0, "too_close_to_tell": 2}, "mean_difference": -0.925, "mean_absolute_difference_as_percent_of_the_mean_size": 23.4, "mean_absolute_difference_in_changes_between_members_as_percent_of_their_mean_size": 41.8}}}]}